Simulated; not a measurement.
{"formula": "NdZnAsO", "space_group": "P4/nmm", "property": "Seebeck coefficient against doping and temperature", "of": {"carriers": "electrons"}, "method": {"name": "Boltzmann equation at a constant relaxation time, on r²SCAN's bands with spin–orbit coupling", "program": "VASP 6.6.1 and BoltzTraP2 26.3.1", "known_error": "In our only tests with gaps over 1 eV in r²SCAN, on three oxides and TiCoSb, whose gaps reach 2.2 eV, it fell short of all 14 measured coefficients, typically by a third."}, "notes": ["The bands are VASP's, with its own PAW files, since our DFT code can't give spin–orbit coupling with the PAW files that we made to hold 4f in the core. So their gap without the coupling can differ from the ground state's.", "BoltzTraP2 interpolated the bands from 241 k-points that symmetry leaves distinct, and misses further points near the edges by about 1 meV.", "Each mass is that of one parabolic band with as many electrons and the same conductivity or Seebeck coefficient.", "The values without an axis are for grains of all orientations side by side.", "While one sign of carrier conducts, the coefficient depends on how the relaxation time changes with energy, and not on its length. The second set of values has scattering in proportion to the density of states, which in doped crystals missed measurements by more, nearly always falling short, and sometimes had the wrong sign.", "Doping only moves the Fermi level in the static crystal's bands, which is crude at 10²¹ per cm³. Phonon drag and polarons are left out, and whether the crystal can be so doped or so heated isn't calculated.", "The remaining notes are on the crystal's structure and ground state.", "Nd is calculated as trivalent, with its 4f electrons held in the core, so their moment and levels are left out. Its PAW file is pslibrary's, regenerated with an added f projector that was set by agreement with VASP.", "The gap in r²SCAN is typically 20 to 30% too narrow, by our tests."], "caution": "Some of these results are doubtful; see the notes after them.", "values": {"net_doping_per_cm3": [1e+18, 1e+19, 1e+20, 1e+21], "seebeck_coefficient_microvolt_per_K": {"300 K": [-344, -162, -57, null], "600 K": [-448, -257, -118, null], "900 K": [-525, -336, -179, null]}, "seebeck_coefficient_with_scattering_by_density_of_states_microvolt_per_K": {"300 K": [-288, -113, -14, null], "600 K": [-377, -186, -43, null], "900 K": [-434, -241, -77, null]}, "seebeck_coefficient_by_axis_microvolt_per_K": {"a": {"300 K": [-344, -162, -59, null], "600 K": [-449, -259, -120, null], "900 K": [-527, -338, -181, null]}, "c": {"300 K": [-346, -164, -42, null], "600 K": [-437, -244, -81, null], "900 K": [-497, -305, -142, null]}}, "conductivity_over_relaxation_time_1e18_per_ohm_m_s": {"300 K": [0.11, 1.1, 8.4, null], "600 K": [0.097, 0.95, 8.1, null], "900 K": [0.088, 0.86, 7.7, null]}, "conductivity_over_relaxation_time_by_axis_1e18_per_ohm_m_s": {"a": {"300 K": [0.15, 1.5, 12, null], "600 K": [0.13, 1.3, 11, null], "900 K": [0.12, 1.2, 11, null]}, "c": {"300 K": [0.027, 0.26, 1.9, null], "600 K": [0.023, 0.23, 1.7, null], "900 K": [0.019, 0.18, 1.4, null]}}, "undoped_seebeck_coefficient_microvolt_per_K": {"600 K": -318, "900 K": -202}, "undoped_seebeck_coefficient_with_scattering_by_density_of_states_microvolt_per_K": {"600 K": -794, "900 K": -546}, "undoped_seebeck_coefficient_by_axis_microvolt_per_K": {"a": {"600 K": -309, "900 K": -194}, "c": {"600 K": -434, "900 K": -311}}, "undoped_conductivity_over_relaxation_time_1e18_per_ohm_m_s": {"600 K": 0.00013, "900 K": 0.0087}, "undoped_conductivity_over_relaxation_time_by_axis_1e18_per_ohm_m_s": {"a": {"600 K": 0.00019, "900 K": 0.012}, "c": {"600 K": 3e-05, "900 K": 0.0017}}, "undoped_carriers_of_each_sign_per_cm3": {"600 K": 930000000000000.0, "900 K": 6.7e+16}, "fermi_level_above_the_conduction_band_bottom_eV": {"300 K": [-0.04, 0.04, 0.21, null], "600 K": [-0.14, -0.01, 0.19, null], "900 K": [-0.26, -0.08, 0.15, null]}, "conductivity_mass_in_electron_masses": {"300 K": [0.26, 0.27, 0.34, null], "600 K": [0.29, 0.3, 0.35, null], "900 K": [0.32, 0.33, 0.36, null]}, "seebeck_mass_in_electron_masses": {"300 K": [0.31, 0.32, 0.42, null], "600 K": [0.35, 0.36, 0.47, null], "900 K": [0.44, 0.45, 0.57, null]}, "highest_power_factor_over_relaxation_time_1e10_W_per_m_K2_s": {"300 K": 7.5, "600 K": 30, "900 K": 63}, "doping_at_that_power_factor_per_cm3": {"300 K": 7e+20, "600 K": 8e+20, "900 K": 9e+20}, "seebeck_coefficient_at_that_power_factor_microvolt_per_K": {"300 K": -39, "600 K": -75, "900 K": -104}, "with_a_coefficient_of_at_least_100_microvolt_per_K": {"highest_power_factor_over_relaxation_time_1e10_W_per_m_K2_s": {"300 K": 2.8, "600 K": 14}, "doping_at_that_power_factor_per_cm3": {"300 K": 2e+19, "600 K": 2e+20}, "seebeck_coefficient_at_that_power_factor_microvolt_per_K": {"300 K": -129, "600 K": -101}}, "gap_of_these_bands_eV": 1.07}, "structure": {"origin_choice": 2, "cell": {"a": 4.038, "c": 9.046}, "sites": [["Nd", "2c", 0.25, 0.25, 0.3693], ["Zn", "2a", 0.75, 0.25, 0], ["As", "2c", 0.25, 0.25, 0.8274], ["O", "2b", 0.75, 0.25, 0.5]], "relaxed_in": "r²SCAN", "starting_structure": "a calculated one from the Materials Project"}, "ground_state": {"method": "r²SCAN", "program": "our DFT code", "energy_above_hull_meV_per_atom": 0, "magnetic_order_without_4f_moments": "none"}, "notes_on_the_results": {"notes": ["The bands have a gap of 1.07 eV, against a gap of 1.18 eV without spin–orbit coupling. The 4f electrons of Nd are held in the core. That leaves out their moments, which would scatter the carriers, and their levels, which may lie in the gap and trap them.", "Within 0.3 eV of their bottom, the conduction bands have minima at Γ (one valley).", "The undoped values hang on the gap, and the coefficient above all on the assumption that electrons and holes have the same relaxation time. At 600 and 900 K they hold only for a perfect crystal, since a real one's defects can outnumber so few carriers. At 600 K the coefficient can be tens of μV/K off, since the sums count no state over 18 kT from the Fermi level. At 300 K the gap is too wide for the sums to give them.", "A null Seebeck coefficient at one doping is where the Fermi level would lie over 0.5 eV beyond the gap, which wasn't calculated.", "The highest power factor is sought among the dopings of 10¹⁷ to 10²¹ per cm³ that give the coefficient the carriers' own sign, and leave the Fermi level within 0.5 eV of the gap. At 300, 600 and 900 K it is still rising at one of those limits. At 300 and 600 K its coefficient is under 100 μV/K in size, so the carriers' own conduction of heat would leave a poor thermoelectric."]}, "run_times": {"this_property": ["VASP, r²SCAN single point, 2 runs (8 atoms): 49 s (32 k-points, light settings) and 64 s (128 k-points) on 4 vCPUs (AMD EPYC).", "VASP, r²SCAN single point with band energies (8 atoms, 64 k-points, bands at 66 k-points): 2.4 min on 4 vCPUs (AMD EPYC).", "VASP, r²SCAN+SOC single point with band energies, 4 runs (8 atoms, 64 k-points): from 5.8 min (bands at 12 k-points) to 17 min (bands at 124 k-points) on 16 vCPUs (AMD EPYC), summing to 39 min.", "BoltzTraP2, band interpolation and Boltzmann transport (8 atoms, 7 bands, 241 irreducible k-points): 6 s on 4 vCPUs (AMD EPYC).", "BoltzTraP2, band interpolation and search for valleys (8 atoms, 7 bands, 241 irreducible k-points): 10 s on 4 vCPUs (Intel Xeon).", "Together these used 11 vCPU-hours."]}}